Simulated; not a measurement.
{"title": "Selective deposition: a molecule's loss from a full layer of thiophene on bare TiN(100), by H₂ [hydrogen]", "notation": "A star marks what is bound to the surface. Where an atom or a bond is called the face's, it may be the layer's.", "scope": "Only a few sorts of loss were searched, and “the by-product” is whatever leaves the layer. The co-reactant has to react within the layer. Any that splits elsewhere on the metal and diffuses in is left out. No other isomer of what leaves was searched.", "series": [{"series": "Selective deposition: a molecule's loss from a layer of thiophene on each surface, by H₂ [hydrogen]", "what_changes": "the surface"}, {"series": "Selective deposition: a molecule's loss from a layer of each inhibitor on bare TiN(100), by H₂ [hydrogen]", "what_changes": "the inhibitor"}, {"series": "Selective deposition: a molecule's loss from a layer of thiophene on bare TiN(100), by each co-reactant", "what_changes": "the co-reactant"}], "method": {"slab": "The slab was cut from the bulk crystal, with 4 atomic layers. The lowest 2 are held at the bulk's places. Its pattern was then repeated in a wider cell. It carries a layer of C₄H₃S from thiophene, held by C–Ti and S–Ti bonds (thiophene → C₄H₃S* + ½ H₂), with 7 in the cell, or 3.9 per nm². Learned potentials proposed that packing, and it's full by our own criterion. For each sort of loss up to three molecules were tried, from the half that the potential finds better held (or the nearest pairs, for a disulfide), and the easiest is given. A weaker one may go sooner, and the last ones later. For this record DFT relaxed all but the 80 held atoms of the slab's 216 (Ti₈₀C₂₈H₂₁N₈₀S₇), in a periodic cell of 13.36 by 13.36 Å at 90° (1.78 nm²) that is 27.5 Å high.", "dft": "Plane-wave PAW DFT, with a cutoff of 510 eV (around which the plane waves fade out), a 2×2 mesh of k-points shifted from Γ by 0.5 and 0.5 of a step, Gaussian smearing of 0.2 eV and a dipole correction. Each gas is one molecule in a box, at the same cutoff. Structures were converged on r²SCAN+rVV10's own forces, to 0.03 eV/Å unless a doubt says otherwise, by our optimiser, in which a learned potential only chooses the next point. Each energy is then a single point with a search for lower electronic states, magnetic ones included. The values in optB88-vdW, rev-vdW-DF2 and RPBE are such single points on r²SCAN+rVV10's structures, and not those methods' own minima or saddles. RPBE has no dispersion term, so can put a state that dispersion binds, as it does a large adsorbed molecule, far too high.", "search_for_poses": "The bound state is the lowest unreacted one that the searches for reactions met, so only places near the reacting sites were tried.", "search_for_reactions": "The sorts of reaction were chosen by rule, from the molecule's groups and the face's sites. Each was searched with the potential PET-MAD (PET-MAD-S 1.6, learned from r²SCAN without spin), with D3(BJ) added, from many docked starts at a few sites of each kind, by climbing from half-made bonds and by driving them. DFT followed the likeliest paths of the likeliest sorts, going by their tops and by how firmly their products are held. A product is its own path's, and a lower one may lie at another site. A saddle has a negative curvature in DFT, and was followed down on both sides. No barrier was searched for between the gas, the bound state and a path's own start. A lower path, or another reaction altogether, may exist.", "warnings": "The optimiser's points go through the program's interface for dynamics, which can warn of a trajectory's energy whenever the search jumps to an unrelated structure. A real change of electronic state at a given structure shows against its single point, and is then listed as a doubt.", "states": "All of these are r²SCAN+rVV10's, unless a key names another method. An atom's number is its place in the cell, and a bonded neighbour is any atom within about 1.3 times the sum of the covalent radii, which at a saddle can be a mere contact. Energies count from the surface before the step, with any arriving gas far away. An imaginary wavenumber is from DFT's curvature along a direction that the optimiser's model gave, so its size is a lower limit. Where a molecule has no bound empty level, its LUMO is a state of its box. A d band's centre is taken from 10 eV below the Fermi level to 5 eV above. The dipole is the whole cell's, and is positive where its positive end is on top. Lists of vibrations hold the other atoms still, and so can give a smaller imaginary one. Positions are those of the molecule and the atoms that hold it, with the vacuum along +z."}, "known_errors": ["This method's transition states missed our check against measurements: r²SCAN+rVV10 put 18 of 19, mostly of small molecules on silicon and metals, lower against the gas than experiments do, and was off by 0.38 eV on average (76% of their mean size, or 3.7 decades in a rate at 250 °C), and rev-vdW-DF2 by 0.30 eV (59%). A second check judged r²SCAN+rVV10's mean errors by pass marks that we fixed beforehand. Its measurements are mostly of small molecules, and its desorptions mostly of weakly bound ones, near 200 K. The 55 free-energy barriers to desorption from metals were 22% off, mostly too high, which passes, but is no better than guessing one value for all (rev-vdW-DF2 was 30% off, mostly too low, and misses). Without Au and Ag r²SCAN+rVV10's error is 32%, which would miss. The 31 on bare oxides and graphite were 18% off, which passes (rev-vdW-DF2 was 29% off, and misses). The 20 prefactors of desorption were 1.5 decades off, mostly too high, which only just passes, but is no better than guessing one value for all. The 16 free-energy barriers to a first reaction on metals were 26% off, mostly too low, which misses (rev-vdW-DF2 was 26% off, mostly too low, and misses). The 14 free-energy barriers to a layer's decomposition on metals were 51% off, mostly too high, which misses, and is no better than guessing one value for all (rev-vdW-DF2 was 50% off, and misses). The worst was four times too high, in a perfect layer that left its fragments no free site, and 3 more layers gave no value. The 10 chances that a precursor reacts at a collision were 4.2 decades off, too high in 8, which misses, and is no better than guessing one value for all (rev-vdW-DF2 was 4.0 decades off, too high in 8, and misses). About half of those references are our estimates from the dose that saturates a face, whereas the calculation is for its best site. The 12 chances that H₂ or CH₄ reacts at a collision with a metal were 1.6 decades off, too high in 12, which passes (rev-vdW-DF2 was 1.0 decades off, too high in 10, and passes). The 43 full layers' densities were 27% off, which misses. On metals the outcome was right for 42 of 43 molecules that react on heating, and 18 of 27 that leave whole, which misses. Another 5 of its slowest cases hadn't ended. No rate was checked for a precursor of Mo, Ru or Hf, on a native oxide, or for any precursor on a layer.", "Outside the rates, energies are electronic ones, extrapolated to no smearing, with no zero-point, thermal or entropy terms and no spin–orbit coupling. They hold for this slab and coverage, and the slab's size wasn't varied for this case.", "The layer is one small, perfect patch, and its neighbours' rearranging adds noise to every energy. A molecule beside a gap, a step or an earlier loss may go much sooner. One that has made further bonds to the face or to its neighbours, which this layer leaves out, may go much later.", "These are calculated steps on ideal slabs, and no forecast of whether or where a film grows, even where the methods agree. A rule that we built on such steps called 22 of 50 published cases of selective deposition rightly (44%), where always saying “no selectivity” gets 25."], "binding": {"value": {"quantity": "adsorption energy, which is negative where it binds. With its sign turned it's the barrier to desorption, if none lies in the way of adsorption", "eV": {"r²SCAN+rVV10": -0.23, "optB88-vdW": -0.2, "rev-vdW-DF2": -0.19, "RPBE": 0.0}, "agreement": "The slab's 3 methods with dispersion agree on the sign, and span 0.04 eV, or 17% of r²SCAN+rVV10's value."}, "held_by": "no bond or hydrogen bond, going by distances", "shortest_distances_Å": {"its H to the face's Ti": 2.16}, "states": {"the surface alone": {"bonded_neighbours_Å": {"Ti135": "N115 1.99, N141 2.09, N147 2.09, N152 2.10, N153 2.10"}, "bader_charges_e": {"Ti135": 1.9}, "work_function_eV": 3.71, "d_band_centres_from_the_fermi_level_eV": {"Ti135": 0.53}, "dipole_e_Å": -1.19}, "the free molecule": {"bonded_neighbours_Å": {"H217": "H218 0.74", "H218": "H217 0.74"}, "bader_charges_e": {"H217": 0.0, "H218": 0.0}, "homo_lumo_gap_eV": {"r²SCAN+rVV10": 10.91}}, "the bound molecule": {"bonded_neighbours_Å": {"Ti135": "N115 2.03, N147 2.09, N141 2.10, N152 2.10, N153 2.12", "H217": "H218 0.76", "H218": "H217 0.76"}, "bader_charges_e": {"Ti135": 1.89, "H217": -0.03, "H218": 0.02, "sum over the atoms from the gas": -0.01}, "work_function_eV": 3.65, "dipole_e_Å": -1.14}}, "vibrations": {"method": "r²SCAN+rVV10, harmonic, with imaginary wavenumbers written as negative", "moving_atoms": "H2", "zero_point_energy_less_the_reactants_eV": 0.13, "wavenumbers_per_cm": [4085, 926, 604, 383, 311, 240]}, "positions_Å": "N115 4.01 5.35 10.23; Ti135 4.01 5.34 12.27; N141 6.00 4.66 12.31; N147 2.03 6.02 12.28; N152 3.33 3.35 12.33; N153 4.67 7.35 12.38; H217 3.57 5.28 14.38; H218 4.32 5.39 14.42"}, "reactions": [{"sort": "the group's replacement by the co-reactant", "equation": "C₄H₃S* + H₂ → thiophene + H*", "reacting_bonds": {"where_the_path's_search_began": "at a Ti atom bonded to five N, for the third molecule that was tried", "bonds_to_form": ["H218–C173"], "bonds_to_break": ["H217–H218"], "pairs_that_the_search_drew_together": ["H217–Ti135"], "bonds_free_to_break_or_stay": ["S172–Ti139", "C173–Ti136"]}, "outcome": "One saddle was found on the path.", "doubts": ["Some of these results are doubtful; see the notes after them."], "values": [{"quantity": "barrier, from the bound molecule to the highest saddle", "eV": {"r²SCAN+rVV10": 0.64, "optB88-vdW": 0.7, "rev-vdW-DF2": 0.63, "RPBE": 0.76}, "agreement": "The slab's 3 methods with dispersion span 0.07 eV, or 11% of r²SCAN+rVV10's value."}, {"quantity": "energy of the highest saddle, from the reactants apart", "eV": {"r²SCAN+rVV10": 0.41, "optB88-vdW": 0.5, "rev-vdW-DF2": 0.43, "RPBE": 0.76}, "agreement": "The slab's 3 methods with dispersion agree on the sign, and span 0.09 eV, or 22% of r²SCAN+rVV10's value. RPBE, without dispersion, has the same sign as r²SCAN+rVV10."}, {"quantity": "reaction energy with all the products on the surface, from the reactants apart", "eV": {"r²SCAN+rVV10": -0.23, "optB88-vdW": -0.14, "rev-vdW-DF2": -0.16, "RPBE": 0.51}, "agreement": "The slab's 3 methods with dispersion agree on the sign, and span 0.09 eV, or 39% of r²SCAN+rVV10's value. RPBE, without dispersion, has the opposite sign to r²SCAN+rVV10."}, {"quantity": "reaction energy with the by-product in the gas, from the reactants apart", "eV": {"r²SCAN+rVV10": 0.75, "optB88-vdW": 0.85, "rev-vdW-DF2": 0.7, "RPBE": -0.54}, "agreement": "The slab's 3 methods with dispersion agree on the sign, and span 0.15 eV, or 20% of r²SCAN+rVV10's value. RPBE, without dispersion, has the opposite sign to r²SCAN+rVV10."}, {"quantity": "desorption energy of the by-product, which includes the surface's relaxation afterwards, with no barrier searched for", "eV": {"r²SCAN+rVV10": 0.98, "optB88-vdW": 0.99, "rev-vdW-DF2": 0.86, "RPBE": -1.05}, "agreement": "The slab's 3 methods with dispersion agree on the sign, and span 0.13 eV, or 13% of r²SCAN+rVV10's value. RPBE, without dispersion, has the opposite sign to r²SCAN+rVV10."}], "states": [{"state": "the path's start", "is": "a minimum", "energy_eV": -0.23, "lengths_Å": {"H218–C173": 2.73, "H217–H218": 0.76, "H217–Ti135": 2.16, "S172–Ti139": 2.78, "C173–Ti136": 2.15}, "bonded_neighbours_Å": {"Ti135": "N115 2.03, N147 2.09, N141 2.10, N152 2.10, N153 2.12", "Ti136": "N154 2.09, N153 2.12, N142 2.13, N141 2.17, N116 2.22, C173 2.15", "Ti139": "N119 2.05, N144 2.11, N141 2.12, N145 2.12, N142 2.13, S172 2.78", "S172": "C171 1.72, C173 1.74, Ti139 2.78", "C173": "C169 1.38, S172 1.74, Ti136 2.15", "H217": "H218 0.76", "H218": "H217 0.76"}, "bader_charges_e": {"Ti135": 1.89, "Ti136": 1.96, "Ti139": 1.88, "S172": 0.07, "C173": -0.51, "H217": -0.03, "H218": 0.02, "sum over the atoms from the gas": -0.01}, "work_function_eV": 3.65, "dipole_e_Å": -1.14}, {"state": "the saddle", "is": "a saddle", "energy_eV": 0.41, "lengths_Å": {"H218–C173": 1.41, "H217–H218": 1.0, "H217–Ti135": 1.89, "S172–Ti139": 2.73, "C173–Ti136": 2.35}, "angles_deg": {"H217–H218–C173": 170, "Ti136–C173–H218": 82}, "imaginary_wavenumber_per_cm": 897, "bonded_neighbours_Å": {"Ti135": "H217 1.89, N147 2.08, N115 2.10, N152 2.10, N141 2.13, N153 2.13", "Ti136": "N154 2.11, N153 2.12, N142 2.14, N141 2.14, N116 2.14, C173 2.35", "Ti139": "N119 2.04, N145 2.10, N144 2.12, N142 2.12, N141 2.12, S172 2.73", "S172": "C171 1.70, C173 1.74, Ti139 2.73", "C173": "C169 1.39, S172 1.74, Ti136 2.35", "H217": "H218 1.00, Ti135 1.89", "H218": "H217 1.00"}, "bader_charges_e": {"Ti135": 1.91, "Ti136": 1.93, "Ti139": 1.87, "S172": 0.12, "C173": -0.5, "H217": -0.37, "H218": 0.25}, "work_function_eV": 3.59, "dipole_e_Å": -1.08}, {"state": "the path's end", "is": "a minimum", "energy_eV": -0.23, "lengths_Å": {"H218–C173": 1.09, "H217–H218": 1.85, "H217–Ti135": 1.75, "S172–Ti139": 2.79, "C173–Ti136": 3.05}, "bonded_neighbours_Å": {"Ti135": "H217 1.75, N147 2.09, N152 2.11, N153 2.12, N141 2.12, N115 2.20", "Ti136": "N116 2.03, N154 2.11, N142 2.11, N153 2.12, N141 2.12", "Ti139": "N119 2.05, N145 2.11, N142 2.11, N141 2.12, N144 2.13, S172 2.79", "S172": "C171 1.72, C173 1.72, Ti139 2.79", "C173": "H218 1.09, C169 1.37, S172 1.72", "H217": "Ti135 1.75", "H218": "C173 1.09"}, "bader_charges_e": {"Ti135": 1.93, "Ti136": 1.87, "Ti139": 1.87, "S172": 0.17, "C173": -0.31, "H217": -0.49, "H218": 0.15}, "work_function_eV": 3.61, "dipole_e_Å": -1.1, "other_bonds_since_the_reactants": "Ti133–S180 formed, and Ti131–S164 parted"}, {"state": "the surface after the step", "is": "a minimum", "lengths_Å": {"H217–Ti135": 1.74}, "bonded_neighbours_Å": {"Ti135": "H217 1.74, N147 2.10, N153 2.11, N152 2.11, N141 2.12, N115 2.23", "Ti136": "N116 2.00, N141 2.11, N142 2.11, N153 2.12, N154 2.12", "Ti139": "N119 2.00, N145 2.11, N142 2.11, N144 2.11, N141 2.11", "H217": "Ti135 1.74"}, "bader_charges_e": {"Ti135": 1.93, "Ti136": 1.86, "Ti139": 1.87, "H217": -0.48}, "work_function_eV": 3.79, "dipole_e_Å": -1.28, "other_bonds_since_the_reactants": "Ti131–S164 parted"}, {"state": "the leaving gas", "is": "a molecule of C₄H₄S", "lengths_Å": {"H218–C173": 1.08}, "bonded_neighbours_Å": {"S172": "C171 1.71, C173 1.71", "C173": "H218 1.08, C169 1.37, S172 1.71", "H218": "C173 1.08"}, "bader_charges_e": {"S172": 0.26, "C173": -0.24, "H218": 0.06}, "homo_lumo_gap_eV": {"r²SCAN+rVV10": 4.88}}], "vibrations_at_its_top": {"method": "r²SCAN+rVV10, harmonic, with imaginary wavenumbers written as negative", "moving_atoms": "C4H5S", "zero_point_energy_less_the_reactants_eV": 0.08, "wavenumbers_per_cm": [3228, 3192, 3173, 1501, 1471, 1419, 1391, 1319, 1233, 1157, 1088, 1072, 1004, 931, 879, 853, 835, 731, 730, 623, 590, 527, 467, 227, 174, 146, 124, 84, 77, -887]}, "positions_Å": {"the saddle": "N115 4.01 5.35 10.24; N116 6.68 6.67 10.27; N119 8.02 4.01 10.24; Ti135 4.00 5.34 12.33; Ti136 6.67 6.68 12.41; Ti139 8.03 4.01 12.29; N141 6.01 4.65 12.29; N142 8.70 6.02 12.34; N144 7.34 2.00 12.36; N145 10.02 3.35 12.33; N147 2.03 6.02 12.28; N152 3.33 3.35 12.33; N153 4.67 7.36 12.34; N154 7.35 8.68 12.36; C169 6.69 6.83 15.87; C170 7.54 6.22 16.82; C171 8.05 5.02 16.40; S172 7.41 4.63 14.87; C173 6.52 6.12 14.68; H174 6.18 7.77 16.05; H175 7.74 6.63 17.80; H176 8.71 4.34 16.92; H217 4.26 5.50 14.20; H218 5.19 5.83 14.33", "the surface after the step": "N115 4.01 5.35 10.23; N116 6.68 6.67 10.25; N119 8.01 4.01 10.25; Ti135 4.01 5.36 12.46; Ti136 6.69 6.68 12.25; Ti139 8.02 4.01 12.25; N141 6.02 4.68 12.36; N142 8.68 6.00 12.38; N144 7.34 2.01 12.34; N145 10.02 3.35 12.34; N147 2.03 6.02 12.28; N152 3.34 3.36 12.33; N153 4.68 7.36 12.34; N154 7.35 8.68 12.37; H217 3.98 5.49 14.19"}, "notes_on_the_results": {"doubts": ["By the surface after the step, Ti131–S164 parted too. The energies include that."]}}], "rates": {"about": "Rates are by transition-state theory, from each named method's energies on r²SCAN+rVV10's structures, with a value for each temperature. The spread is the range of the methods' logarithms. rev-vdW-DF2 and optB88-vdW are close kin, so their agreement shows little. Gases are ideal, with their translation, rigid rotation, symmetry number and spin. Calculated vibrations are r²SCAN+rVV10's harmonic ones, of the whole molecule and of the surface's light atoms that it engages. A small imaginary one counts as real, and any under 50 cm⁻¹ is raised to that. Every site is taken to cover 0.2 nm², to match the calculated one, to ignore its neighbours and to trap each molecule that strikes it while it's empty. Desorption follows from that by detailed balance. “At once” marks a constant over kT/h, about 10¹³ s⁻¹, where this theory fails and no spread is given. A reaction's rate is how fast an unreacted site is converted for good, if that were its only reaction. A layer's group that leaves as a molecule counts as lost only once it's in the gas. The rate includes the wait for a molecule, so it can't exceed the collisions, and methods that all reach that limit may still differ on the barrier. Tunnelling, other conformers and a weakly bound molecule's free gliding are left out, so the spread isn't the whole error. These are single steps on an ideal face, and not rates of growth.", "celsius": [150, 250, 350, 450], "gas_pressure_Pa": 10, "log10_collisions_with_a_site_per_second": [5.3, 5.2, 5.2, 5.1], "the_whole_molecule": {"vibrations": "calculated", "entropy_of_adsorption_J_per_mol_K_at_250_C_and_1_bar": -109, "desorption": {"log10_rate_constant_per_second": {"r²SCAN+rVV10": ["at once", "at once", "at once", "at once"], "rev-vdW-DF2": ["at once", "at once", "at once", "at once"], "optB88-vdW": ["at once", "at once", "at once", "at once"]}}, "log10_share_of_sites_taken_if_it_did_not_react": {"r²SCAN+rVV10": [-8.0, -8.3, -8.5, -8.7], "rev-vdW-DF2": [-8.4, -8.7, -8.8, -8.9], "optB88-vdW": [-8.4, -8.6, -8.8, -8.9], "spread": [0.4, 0.4, 0.3, 0.2]}}, "reactions": [{"equation": "C₄H₃S* + H₂ → thiophene + H*", "vibrations": "calculated", "over_its_transition_state_from_the_bound_molecule": {"log10_prefactor_per_second_at_250_C": 11.8, "arrhenius_activation_energy_eV_at_250_C": {"r²SCAN+rVV10": 0.56, "rev-vdW-DF2": 0.54, "optB88-vdW": 0.61}, "log10_rate_constant_per_second": {"r²SCAN+rVV10": [5.1, 6.4, 7.2, 7.8], "rev-vdW-DF2": [5.3, 6.5, 7.4, 8.0], "optB88-vdW": [4.4, 5.8, 6.8, 7.5], "spread": [0.9, 0.7, 0.6, 0.5]}}, "log10_reverse_rate_constant_per_second": {"r²SCAN+rVV10": [6.1, 7.3, 8.2, 8.7], "rev-vdW-DF2": [6.7, 7.8, 8.5, 9.1], "optB88-vdW": [6.2, 7.4, 8.2, 8.8], "spread": [0.6, 0.5, 0.3, 0.4]}, "desorption_of_its_by_product": {"log10_prefactor_per_second_at_250_C": 16.9, "arrhenius_activation_energy_eV_at_250_C": {"r²SCAN+rVV10": 0.87, "rev-vdW-DF2": 0.75, "optB88-vdW": 0.88}, "log10_rate_constant_per_second": {"r²SCAN+rVV10": [6.5, 8.6, 9.9, 10.8], "rev-vdW-DF2": [8.0, 9.7, 10.9, 11.7], "optB88-vdW": [6.5, 8.5, 9.8, 10.8], "spread": [1.5, 1.2, 1.1, 0.9]}}, "log10_chance_that_a_colliding_molecule_reacts_before_it_leaves": {"r²SCAN+rVV10": [-8.3, -7.2, -6.5, -6.0], "rev-vdW-DF2": [-8.4, -7.4, -6.6, -6.1], "optB88-vdW": [-9.3, -8.0, -7.2, -6.6], "spread": [1.0, 0.8, 0.7, 0.6]}, "log10_rate_per_site_per_second": {"r²SCAN+rVV10": [-3.0, -2.0, -1.3, -0.8], "rev-vdW-DF2": [-3.2, -2.2, -1.5, -1.0], "optB88-vdW": [-4.1, -2.8, -2.0, -1.4], "spread": [1.1, 0.8, 0.7, 0.6]}}]}, "run_times": ["r²SCAN+rVV10 relaxation, with the learned potential PET-MAD choosing the steps, 7 runs (209 to 218 atoms): 287 to 2,080 s each on 16 vCPUs (AMD EPYC, Intel Xeon).", "r²SCAN+rVV10 single point, with a search for lower electronic states, 10 runs (209 to 218 atoms): 1,680 to 3,863 s each on 16 vCPUs (Intel Xeon).", "r²SCAN+rVV10 relaxation of a molecule in the DFT code, with the learned potential PET-MAD choosing the steps, 2 runs (2 to 9 atoms): 15 to 30 s each on 8 vCPUs (AMD EPYC, Intel Xeon).", "r²SCAN+rVV10 single point of a molecule in the DFT code, with a search for lower electronic states, 2 runs (2 to 9 atoms): 15 to 50 s each on 8 vCPUs (AMD EPYC, Intel Xeon).", "search for the step's paths with the learned potential PET-MAD and D3(BJ) (218 atoms): 3,611 s on 32 vCPUs (AMD EPYC).", "r²SCAN+rVV10 search for saddles and their ends in the DFT code, with the learned potential PET-MAD choosing the steps (218 atoms): 11,232 s on 16 vCPUs (Intel Xeon).", "anneals by molecular dynamics, and relaxations with a learned potential, and not DFT (209 atoms): 33 s on one shared H100.", "rev-vdW-DF2 single point of a molecule in the DFT code, with a search for lower electronic states, 2 runs (2 to 9 atoms): 9 to 40 s each on 8 vCPUs (AMD EPYC, Intel Xeon).", "optB88-vdW single point of a molecule in the DFT code, with a search for lower electronic states, 2 runs (2 to 9 atoms): 10 to 39 s each on 8 vCPUs (AMD EPYC, Intel Xeon).", "RPBE single point of a molecule in the DFT code, with a search for lower electronic states, 2 runs (2 to 9 atoms): 5 to 22 s each on 8 vCPUs (AMD EPYC, Intel Xeon).", "rev-vdW-DF2 single point, with a search for lower electronic states (216 atoms): 1,138 s on 16 vCPUs (Intel Xeon).", "optB88-vdW single point, with a search for lower electronic states (216 atoms): 895 s on 16 vCPUs (Intel Xeon).", "RPBE single point, with a search for lower electronic states (216 atoms): 1,288 s on 16 vCPUs (Intel Xeon).", "rev-vdW-DF2 single points on 4 structures in the DFT code, with a search for lower electronic states (218 atoms): 2,975 s on 16 vCPUs (Intel Xeon).", "optB88-vdW single points on 4 structures in the DFT code, with a search for lower electronic states (218 atoms): 8,168 s on 16 vCPUs (Intel Xeon).", "RPBE single points on 4 structures in the DFT code, with a search for lower electronic states (218 atoms): 5,214 s on 16 vCPUs (Intel Xeon).", "r²SCAN+rVV10 force constants by finite differences in the DFT code, 5 runs (209 to 218 atoms): 492 to 12,644 s each on 16 vCPUs (AMD EPYC, Intel Xeon).", "r²SCAN+rVV10 force constants by finite differences in the DFT code, 2 runs (2 to 9 atoms): 29 to 401 s each on 8 vCPUs (AMD EPYC, Intel Xeon)."]}